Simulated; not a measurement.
{"property": "capture of carriers at a defect's level", "host": "hexagonal La₂O₃", "formula": "La2O3", "space_group": "P-3m1", "defect": "Cr on a site of La", "symbol": "Cr_La", "level": "(+4/+3)", "series": ["Capture at the levels of Cr_La in hexagonal La₂O₃", "Capture at the (+4/+3) level of Cr_La in hexagonal La₂O₃, alone and with a neighbouring defect", "Capture at the (+4/+3) level of defects on a site of La in hexagonal La₂O₃", "Capture at the (+4/+3) level of Cr on a cation's site, in several hosts"], "method": "Every value is calculated by DFT, and not measured, in our plane-wave PAW DFT code. Each is under its method's name: the screened hybrid HSE06; DD-r²SCAN, which is r²SCAN with a share of 1/ε∞ = 0.225 of unscreened exact exchange; the middle-range hybrid HISS; or plain r²SCAN, whose gap is too narrow. The cell has 120 sites, on r²SCAN's lattice, with one mean-value k-point and smooth cutoffs centred on 510 eV (HSE06 and HISS) and 540 eV (DD-r²SCAN and r²SCAN). Each charge's start came from a search of many sites, shapes and spins in r²SCAN and HSE06. HSE06 relaxed those starts. To find two states that a downhill path joins, one charge's structure is then given the other charge and relaxed. Each method relaxed both states at those spins, and followed each along the line through the minima, with closed shells kept unpolarised. Lower electronic states were searched for at both minima's structures, and not at the other points. The points take a looser SCF tolerance than the default, which moved a test's energy by under 0.2 meV. Where the carrier leaves its orbital on the defect, the difference of the two curves is extended as a straight line. Levels have Kumagai and Oba's correction (Phys. Rev. B 89, 195205), and count from that method's own band edges. The ions beyond the cell are added, as a second vibration that a point charge displaces, to the relaxation energies, Huang–Rhys factors, light, barriers and cross-sections. Cross-sections follow Alkauskas, Yan and Van de Walle (Phys. Rev. B 90, 075202), on each method's anharmonic curves. All take HSE06's electron–phonon coupling with the bands within 26 meV of the edge, uncorrected for the cell's charge, and a point charge's Sommerfeld factor at HSE06's harmonic mean mass. That analysis is by our own code. There is no spin–orbit coupling, dispersion term, vibrational entropy or narrowing of the gap by vibrations.", "lab_check": {"result": "This kind missed most of the marks that were set before it was compared with measurements. Only its levels passed. The figures are HSE06's, mostly for Si, Ge and GaN, and no gate oxide or silicon nitride was checked.", "levels": "Passed in HSE06 and DD-r²SCAN, and missed in the other two. 55 of 57 were found, and missed by 0.13 eV on average (10% of the gap), and by up to 0.67. DD-r²SCAN's missed by 0.13, HISS's by 0.18 and r²SCAN's by 0.28. Differences within a host missed by 0.14 eV, which is 90% of their mean size, though those over 0.2 eV had the right sign in 93% of pairs. The only three in oxides (Ga₂O₃ and ZnO) were all about 0.4 eV too shallow (34 to 71% of their depth). HSE06's gaps of GaN and AlN are 8% too narrow, and the other hybrids' 5 to 16% too wide. Oxides' gaps may be further off.", "relaxation_energies": "Missed. 20 were too large by 0.17 eV on average (53% of the measured mean), as an offset and not a factor, and the other hybrids' were larger still. In GaN about 0.07 eV of that comes from how the measured ones are defined. Changes within a host were good to 28%, and those over 0.1 eV had the right sign in 96% of pairs. Ten phonon energies were 37% too low, largely as they leave out the ions beyond the cell.", "light": "Missed. All 16 energies were too low, by 0.45 eV on average (17%; DD-r²SCAN's missed by 12% and HISS's by 11%) and by up to 1.3 in ZnO, though changes over 0.2 eV within a host all had the right sign. Ten widths in GaN were within 11% on average, but their order was unreliable.", "cross_sections": "Missed badly. 30 of 44 got a value. The 16 that release under three times their relaxation energy were off by a median factor of 10, and by up to 10⁵. The other 14 were off by a median factor of about 6,000, and by up to 10¹⁰ or more, nearly all too low, as were all 7 at attractive centres.", "barriers": "Missed. The cross-sections' own had a value for only 11, which missed by 0.02 eV on average, or as much as their size. Of the 16 classical barriers on the curves, 8 were under 0.1 eV, and the rest were 0.12 to 2.3 eV. So a high barrier or a small cross-section here doesn't show that the real capture is slow."}, "known_error": "A random sample, of 69 levels of 25 defects, was repeated in HSE06 in a cell about twice as large, at one k-point. In gaps over 2 eV the levels moved by 0.3% of the gap on average, the relaxation energies by 1.5% of their mean and the barriers by 5% of theirs. In narrower gaps those were 1.3%, 7% and 27%, the last mostly in a few cases. Cross-sections typically moved under twofold, but at worst by over 10⁵ (in Ge). By the later, fuller set of those repeats, about one in nine distances between the minima, and one in seven Huang–Rhys factors, moved by 10% or more. Searching 26 crossings in all coordinates changed their barriers by about 20% of their mean, and lowered 5 by over 0.1 eV. In a small cell, VASP's HSE06 repeated 172 sums of the two relaxation energies to 0.3% of their mean in the wider gaps, and to 0.5% in the narrower. In one more it ended in another electronic state, and was 55% higher. A barrier that rests on an extended curve is rough. Searching 47 defects again, with three times the random moves, found a state that was over 0.1 eV lower at 5 of their 154 stable charges (3%), all in oxides.", "definitions": "Q is the mass-weighted distance along the straight line from the higher charge's minimum (x = 0) to the lower's (x = 1). A charge's relaxation energy is its energy at the other's structure above its own minimum. Its phonon energy is from the cell's curvature along Q about that minimum, and its Huang–Rhys factor counts the phonons in its relaxation. A barrier on the curves is the least classical energy at which the two states meet, with the carrier at its band's edge. Tunnelling or a crossing off the line can make a real activation energy far lower, and a repulsive centre's field adds to it. Marcus's is (released − λ)²/4λ, for the mean relaxation energy λ, where the two are within twofold. A capture is inverted if it releases more than the final charge's relaxation energy. Light's energies are vertical ones, between the level and that band's edge. They're given where they lie in the gap and both charges keep the carrier on the defect, and don't show that it glows. A width is at half height, for a Gaussian. It takes one vibration along the line for all those in the cell, and so is narrower than they would give wherever soft and stiff ones both take part. A cross-section is for direct capture by many phonons alone, into one final structure, and is the coefficient over √(3kT/m), with the density-of-states mass. It leaves out capture through excited or hydrogen-like states, other vibrations, Auger capture and light, so a real one can be far larger. The carrier is taken to be in its band, though many oxides trap holes by themselves. A host's atom between the sites, with an empty site beside it, has sometimes just swung aside by about 1 Å, with its bonds whole. A small v is a vacancy.", "notes_with_values_in_HSE06_unless_they_name_another_method": ["In this host HSE06 traps a hole with no defect, about 0.29 eV from its band's edge. So a defect binds one only by as much as its level is deeper than that.", "Some of these results are doubtful; see the notes after them."], "band_gap_eV": {"HSE06": 5.24, "DD-r²SCAN": 6.03, "HISS": 5.89, "r²SCAN": 4.23}, "level_above_valence_band_eV": {"HSE06": 0.33, "DD-r²SCAN": 0.87, "HISS": 0.89, "r²SCAN": -0.31}, "distance_between_the_minima_u½Å": {"HSE06": 3.54, "DD-r²SCAN": 3.55, "HISS": 3.59, "r²SCAN": 2.79}, "longest_move_of_an_atom_Å": {"HSE06": 0.27, "DD-r²SCAN": 0.25, "HISS": 0.26, "r²SCAN": 0.16}, "part_of_each_relaxation_energy_from_ions_beyond_the_cell_eV": 0.31, "states": [{"charge": 4, "net_spin_μB": 1, "structure_in_HSE06": "One Cr lies 0.73 Å from a 7-fold site of La, with 4 O at 1.61 to 1.65 Å. Of the host's other atoms, these have drawn apart: La–O from 2.45 to 3.31 Å.", "relaxation_is_a_rough_one_from_an_extended_curve_in": "HSE06 and r²SCAN", "relaxation_energy_eV": {"HSE06": 0.99, "DD-r²SCAN": 1.07, "HISS": 1.15, "r²SCAN": 0.6}, "phonon_energy_meV": {"HSE06": 22, "DD-r²SCAN": 23, "HISS": 23, "r²SCAN": 16}, "Huang_Rhys_factor": {"HSE06": 36.0, "DD-r²SCAN": 39.0, "HISS": 41.0, "r²SCAN": 24.0}}, {"charge": 3, "net_spin_μB": 0, "structure_in_HSE06": "One Cr lies 0.79 Å from a 7-fold site of La, with 4 O at 1.62 to 1.66 Å. Of the host's other atoms, these have drawn apart: La–O from 2.45 to 3.23 Å.", "relaxation_energy_eV": {"HSE06": 1.11, "DD-r²SCAN": 1.14, "HISS": 1.2, "r²SCAN": 0.76}, "phonon_energy_meV": {"HSE06": 25, "DD-r²SCAN": 25, "HISS": 26, "r²SCAN": 23}, "Huang_Rhys_factor": {"HSE06": 37.0, "DD-r²SCAN": 38.0, "HISS": 40.0, "r²SCAN": 25.0}}], "electron_capture": {"reaction": "Cr_La(+4) + e⁻ → Cr_La(+3)", "centre": "attractive", "energy_released_eV": {"HSE06": 4.91, "DD-r²SCAN": 5.16, "HISS": 5.0, "r²SCAN": 4.53}, "barrier_on_the_curves_eV": {"HSE06": "over 2.5", "DD-r²SCAN": "over 2.5", "HISS": "over 2.5", "r²SCAN": "over 2.5"}, "Marcus's_barrier_eV": {"HSE06": "over 2.5", "DD-r²SCAN": "over 2.5", "HISS": "over 2.5", "r²SCAN": "over 2.5"}, "emitted_light_eV": {"HSE06": 3.8, "DD-r²SCAN": 4.02, "HISS": 3.8, "r²SCAN": 3.77}, "its_width_at_0_K_eV": {"HSE06": 0.45, "DD-r²SCAN": 0.46, "HISS": 0.47, "r²SCAN": 0.42}, "doubts_on_the_cross_section": "In HSE06 the capture releases over three times its relaxation energy, where one vibration gives far too little, and other routes usually take over. An attractive centre often captures much faster through its hydrogen-like states.", "direct_multiphonon_cross_section_at_300_K_cm²": {"HSE06": "under 1e-24", "DD-r²SCAN": "under 1e-24", "HISS": "under 1e-24", "r²SCAN": "under 1e-24"}, "in_HSE06": {"coupling_eV_per_u½Å": 0.0071, "coupling_taken_at": "Cr_La(+4)", "Sommerfeld_factor_at_300_K": 25.0}}, "hole_capture": {"reaction": "Cr_La(+3) + h⁺ → Cr_La(+4)", "centre": "repulsive", "energy_released_eV": {"HSE06": 0.33, "DD-r²SCAN": 0.87, "HISS": 0.89, "r²SCAN": -0.31}, "barrier_rests_on_an_extended_curve_in": "r²SCAN", "barrier_on_the_curves_eV": {"DD-r²SCAN": 0.01, "HISS": 0.02}, "Marcus's_barrier_eV": {"HSE06": 0.12, "DD-r²SCAN": 0.01, "HISS": 0.02, "r²SCAN": 0.36}, "absorbed_light_that_frees_the_carrier_eV": {"HSE06": 1.43, "DD-r²SCAN": 2.01, "HISS": 2.09, "r²SCAN": 0.45}, "doubts_on_the_cross_section": "A point charge overstates the repulsion of so heavy or weakly screened a carrier.", "direct_multiphonon_cross_section_at_300_K_cm²": {"HSE06": 7.5e-22, "DD-r²SCAN": 7.2e-20, "HISS": 5.6e-20, "r²SCAN": "under 1e-24"}, "its_range_among_the_hybrids_in_decades": 2.0, "in_HSE06": {"coupling_eV_per_u½Å": 0.0082, "coupling_taken_at": "Cr_La(+4)", "Sommerfeld_factor_at_300_K": 3.3e-05, "coefficient_at_300_K_cm³_per_s": 5.8e-15, "cross_section_cm²": {"150 K": 2.5e-24, "450 K": 9.9e-21}, "its_activation_energy_near_300_K_eV": 0.18}}, "agreement_between_methods": {"the_level_lies": {"in the gap's lower half": "HSE06, DD-r²SCAN and HISS", "outside the gap": "r²SCAN"}, "the_lower_barrier_on_the_curves_is": {"the hole's": "HSE06, DD-r²SCAN, HISS and r²SCAN"}, "the_electron's_capture_is": {"inverted": "HSE06, DD-r²SCAN, HISS and r²SCAN"}, "the_hole's_capture_is": {"not inverted": "HSE06, DD-r²SCAN, HISS and r²SCAN"}, "range_of_λ_among_the_hybrids_as_percent_of_its_mean": 11}, "atoms_in_HSE06": {"orbital_that_takes_the_carrier": "By Löwdin's projections at x = 0.5 and one k-point, which can make like atoms differ, it has 74% on O5 (mostly p) and 6% on La7 (mostly d), and 7% on the half of the atoms that is furthest from the defect.", "bonds_and_near_distances_that_change_most_Å_from_+4_to_+3": ["O5–La4 2.776 → 2.532", "La7–O5 2.617 → 2.373", "O5–La3 2.769 → 2.532", "La7–O8 2.318 → 2.429", "La5–O6 2.698 → 2.807", "La6–O7 2.701 → 2.807"], "columns": "atom | place at x = 0, in Å from the defect's middle | move to x = 1, in Å | moments at x = 0 and 1, in μB | Bader charges likewise", "nearest_atoms": ["Cr1 | 0.00 0.00 0.00 | 0.00 -0.04 -0.06 | 0.01 0.00 | 2.24 2.23", "O1 | 0.00 -1.53 0.51 | 0.00 -0.05 -0.09 | 0.00 0.00 | -0.95 -0.96", "O2 | 1.35 0.80 0.41 | 0.00 -0.05 -0.05 | 0.01 0.00 | -0.97 -0.97", "O3 | -1.35 0.80 0.42 | 0.00 -0.06 -0.06 | 0.01 0.00 | -0.97 -0.97", "O4 | 0.00 -0.06 -1.65 | 0.00 -0.01 -0.06 | 0.00 0.00 | -1.08 -1.09", "O5 | 0.00 2.39 2.34 | -0.01 0.26 -0.07 | 0.84 0.00 | -0.85 -1.42", "La1 | 2.06 1.15 -2.63 | 0.00 -0.01 -0.01 | 0.00 0.00 | 2.14 2.14", "La2 | -2.06 1.15 -2.63 | 0.00 -0.01 0.00 | 0.00 0.00 | 2.14 2.14", "O6 | 2.36 -1.31 2.34 | -0.02 -0.04 -0.03 | 0.00 0.00 | -1.42 -1.42", "O7 | -2.36 -1.31 2.34 | 0.02 -0.04 -0.03 | 0.00 0.00 | -1.42 -1.42", "La3 | 2.00 3.47 0.76 | -0.10 -0.03 0.04 | 0.01 0.00 | 2.16 2.16", "La4 | -2.01 3.47 0.76 | 0.10 -0.03 0.04 | 0.01 0.00 | 2.16 2.16", "La5 | 2.01 0.98 3.73 | -0.04 0.08 -0.02 | 0.00 0.00 | 2.17 2.17", "La6 | -2.01 0.98 3.73 | 0.04 0.08 -0.02 | 0.00 0.00 | 2.17 2.17", "La7 | 0.00 4.58 3.78 | 0.00 -0.09 -0.01 | 0.04 0.00 | 2.15 2.14", "O8 | 0.00 6.83 4.31 | 0.00 0.02 0.02 | 0.02 0.00 | -1.39 -1.40"]}, "curves_in_HSE06": {"columns": "x | Q in u½Å | the cell's energy in eV above its own minimum, of Cr_La(+4) | of Cr_La(+3). Brackets mark a point that the curve leaves out, as one charge's electrons are changing their state there or before it, and a dash one that wasn't obtained.", "points": ["-1.94 | -6.88 | 2.600 | 5.556", "-1.42 | -5.02 | 1.397 | 3.923", "-0.92 | -3.27 | 0.596 | 2.616", "-0.45 | -1.58 | 0.140 | 1.571", "0.00 | 0.00 | 0.000 | 0.800", "0.25 | 0.89 | 0.044 | 0.466", "0.50 | 1.77 | 0.176 | 0.214", "0.75 | 2.66 | 0.385 | 0.055", "1.00 | 3.54 | (0.622) | 0.000", "1.40 | 4.96 | (0.782) | 0.155", "1.78 | 6.30 | – | 0.617", "2.16 | 7.63 | – | 1.415", "2.54 | 8.99 | – | 2.612"]}, "host_crystal": {"primitive_cell_Å": ["3.9352 0.0000 0.0000", "-1.9676 3.4080 0.0000", "0.0000 0.0000 6.1270"], "supercell_matrix": [[2, 4, 0], [2, -2, 0], [-1, -2, -2]], "nearest_image_Å": 13.6, "means_over_directions_in_r²SCAN": {"optical_permittivity": 4.45, "static_permittivity": 26.2, "mean_longitudinal_optical_phonon_meV": 64}, "masses_of_one_band_and_valley_in_HSE06": {"electron": {"density_of_states": 1.0, "harmonic_mean": 1.0}, "hole": {"density_of_states": 2.3, "harmonic_mean": 1.9}}}, "notes_on_the_results": {"notes_with_values_in_HSE06_unless_they_name_another_method": ["In HSE06, DD-r²SCAN and HISS the charge correction of Cr_La(+4) is large or fits poorly, so the level is less sure.", "In r²SCAN the level lies outside the gap, so one of the two charges would give up its carrier to a band.", "With no defect, this host traps two holes in HSE06 as an O–O bond, and this level is little deeper than that, if at all. "]}, "run_times": ["HSE06 relaxation and search for lower electronic states in our DFT code, 3 runs (120 atoms): 22 to 61 s each on one H100.", "HSE06 in our DFT code: both charges' relaxations, the points of both curves, and the searches for lower electronic states (120 atoms): 211 s on one H100.", "HSE06 relaxation of the perfect supercell, and band edges in the primitive cell, in our DFT code (120 atoms): 19 s on one H200.", "HSE06 electron–phonon couplings with the band edges in our DFT code (120 atoms): 214 s on one H100.", "DD-r²SCAN in our DFT code: both charges' relaxations, the points of both curves, and the searches for lower electronic states (120 atoms): 286 s on one H100.", "DD-r²SCAN relaxation of the perfect supercell, and band edges in the primitive cell, in our DFT code (120 atoms): 19 s on one H200.", "HISS in our DFT code: both charges' relaxations, the points of both curves, and the searches for lower electronic states (120 atoms): 347 s on one H100.", "HISS relaxation of the perfect supercell, and band edges in the primitive cell, in our DFT code (120 atoms): 31 s on one H200.", "r²SCAN in our DFT code: both charges' relaxations, the points of both curves, and the searches for lower electronic states (120 atoms): 1,346 s on 32 vCPUs (AMD EPYC 9755).", "r²SCAN relaxation of the perfect supercell, and band edges in the primitive cell, in our DFT code (120 atoms): 18 s on 32 vCPUs (AMD EPYC)."]}